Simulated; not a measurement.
{"formula": "Ni3GeSe5", "space_group": "P2/m", "property": "Bader charges", "method": {"name": "r²SCAN, with Bader's analysis of the density", "program": "our DFT code", "known_error": "In our tests on over 100 crystals, our DFT code's and VASP's mean charges of an element differed by 0.01 e in the median, and by about 0.3 e at most, in perchlorates, where our DFT code's match a calculation with all the electrons."}, "notes": ["Sites are numbered by element in the order of the structure's list, and are given only where an element's atoms differ by 0.05 e or more.", "A Bader charge is not an oxidation state: in a salt it's usually smaller, and in an alloy it also counts how the atoms share the space.", "Our own script averages the atoms' charges, and gives any maximum of the density on a bond between two like atoms of a non-metal or metalloid to those atoms.", "Electrons between the atoms, as in an electride, count as an atom's unless the density has a maximum there.", "The remaining notes are on the crystal's structure and ground state.", "Without a U, r²SCAN can turn an insulating sulfide or selenide with moments into a metal, as r²SCAN did GaV₄S₈ in our tests, though most such metals had no gap in HSE06 either.", "r²SCAN can give a metal moments that are too large, or that the real one lacks, and can choose the wrong order."], "caution": "The crystal's structure or ground state is in some doubt; see the notes after the results.", "structure": {"cell": {"a": 5.904, "b": 3.696, "c": 14.7, "beta": 90.26}, "sites": [["Ni", "1a", 0, 0, 0], ["Ni", "1h", 0.5, 0.5, 0.5], ["Ni", "2m", 0.0123, 0, 0.6659], ["Ni", "2n", 0.4905, 0.5, 0.1663], ["Ge", "2m", 0.3632, 0, 0.2635], ["Se", "2m", 0.3826, 0, 0.932], ["Se", "2m", 0.3871, 0, 0.6015], ["Se", "2n", 0.1218, 0.5, 0.1025], ["Se", "2n", 0.1201, 0.5, 0.4304], ["Se", "2n", 0.142, 0.5, 0.7649]], "relaxed_in": "r²SCAN", "starting_structure": "a calculated one from the Alexandria database"}, "values": {"mean_charges_e": {"Ni": 0.41, "Ge": 0.41, "Se": -0.33}, "charges_of_unlike_sites_e": {"Ni1": 0.57, "Ni2": 0.61, "Ni3": 0.42, "Ni4": 0.21, "Se1": -0.28, "Se2": -0.55, "Se3": -0.29, "Se4": -0.27, "Se5": -0.24}, "mean_basin_volumes_Å3": {"Ni": 11.6, "Ge": 17.9, "Se": 21.5}}, "ground_state": {"method": "r²SCAN", "program": "our DFT code", "energy_above_hull_meV_per_atom": 64, "magnetic_order": "antiferromagnetic"}, "notes_on_the_results": {"notes": ["The remaining notes are on the crystal's structure and ground state.", "In its magnetic order, a distortion shifts atoms by up to 0.02 Å, which is averaged out in the structure that is given."]}, "run_times": {"this_property": ["Our DFT code, r²SCAN single point with Bader charges (36 atoms, 168 k-points, spin-polarised): 19 min on 16 vCPUs (Intel Xeon)."]}}